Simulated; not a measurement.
{"formula": "SrPd2As", "space_group": "Pnma", "property": "orbital make-up of the electronic states", "method": {"name": "r²SCAN, with Löwdin's projections of the states", "program": "our DFT code", "known_error": "In our tests on 61 crystals, our DFT code and VASP agreed within 0.05 eV on a centre and 1 point on a share nine times in ten, but another choice of orbitals often changes a share by 10 to 60% of itself, and typically moves a centre by 0.1 eV, or by 0.3 for an early metal's d and 0.7 for a metal's p."}, "notes": ["Our DFT code projects the states on free atoms' orbitals, made orthogonal by Löwdin's method, and our own script averages over energy, so counts and shares are approximate.", "A shell's centre is the mean energy of the middle 80% of its filled states, over all its element's atoms, and its marks are the means around their 10% and 90% points. Its count includes its share of the bonds, so a formally empty shell has one too.", "Energies are from the Fermi level, and states are counted down to −12 eV, or −17 for As 4s and As 4p. A shell may have gaps between its marks, so its centre is a mean and needn't be a level. Weight in a distant band can pull a mark far out, and the centre too.", "Densities of states are of both spins, and are converged to about 5%, except beside narrow peaks and in dips. Those at the Fermi level are averaged over about 0.1 eV, so beside a steep edge they take in its tail.", "The rest of the states lies in shells that aren't named, such as most elements' outer s, or in no orbital, as between the atoms. Most metals' empty p shells aren't projected on, so their neighbours' counts and shares take in part of that weight.", "The empty d shell of Sr is projected on for the shares, and not for the counts.", "The d shell of Sr is wide enough to take in part of the neighbours' states, so its weight at the Fermi level can be too high."], "structure": {"cell": {"a": 7.777, "b": 7.014, "c": 5.867}, "sites": [["Sr", "4c", 0.0239, 0.25, 0.139], ["Pd", "8d", 0.1686, 0.0524, 0.5884], ["As", "4c", 0.3674, 0.25, 0.853]], "relaxed_in": "r²SCAN", "starting_structure": "a calculated one from the Alexandria database"}, "values": {"filled_shells": {"Pd 4d": {"electrons_per_atom": 9.5, "centre_eV": -3.0, "lower_mark_eV": -4.7, "upper_mark_eV": -1.7}, "As 4s": {"electrons_per_atom": 1.6, "centre_eV": -11.69, "lower_mark_eV": -12.1, "upper_mark_eV": -6.9}, "As 4p": {"electrons_per_atom": 4.0, "centre_eV": -3.72, "lower_mark_eV": -5.7, "upper_mark_eV": -0.8}}, "states_at_the_fermi_level_per_eV_per_atom": 0.45, "mean_states_per_eV_per_atom_in_ranges_from_the_fermi_level": {"−1.5 to 0 eV": 0.45, "−0.3 to 0 eV": 0.35, "0 to 0.3 eV": 0.45, "0 to 1.5 eV": 0.28}, "shares_at_the_fermi_level_percent": {"Pd 4d": 40, "As 4p": 34, "Sr 4d": 13, "As 4s": 2, "the rest": 10}, "states_at_the_fermi_level_per_eV_per_atom_of_its_element": {"Sr 4d": 0.24, "Pd 4d": 0.36, "As 4s": 0.037, "As 4p": 0.62}}, "ground_state": {"method": "r²SCAN", "program": "our DFT code", "energy_above_hull_meV_per_atom": 62, "magnetic_order": "none"}, "notes_on_the_results": {"notes": ["Within 1.5 eV of the Fermi level the density of states, per eV and atom and averaged over about 0.1 eV, is highest (0.62) at the lower end of that range. Within 1.5 eV of the Fermi level it is lowest (0.14) at +1.00 eV."]}, "run_times": {"this_property": ["Our DFT code, r²SCAN single point with density of states, 2 runs (16 atoms, 150 k-points, 990-point k-mesh for the density of states): 81 s to 1.8 min each on 16 vCPUs (Intel Xeon).", "Of these, the runs added for the analysis of the shells (methods run: r²SCAN) used 22 vCPU-minutes.", "Of these, the runs added for the analysis of the Fermi level (methods run: r²SCAN) used 28 vCPU-minutes.", "A calculation may also rest on runs that weren't added for it."]}}